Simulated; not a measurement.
{"property": "adsorption energy beyond DFT", "adsorbate": "H2S", "adsorbate_name": "hydrogen sulfide", "adsorbate_formula": "H2S", "surface": "bare Cu(111)", "series": ["Adsorption of the hydrides of Si, P, S and Cl on bare Cu(111), changing the element", "Adsorption of the hydrides of group 16 on bare Cu(111), changing the element", "Adsorption of H2S and the thiols, RSH, on bare Cu(111), changing the group R", "Adsorption of H2S on the close-packed faces of bare metals, changing the metal", "Adsorption of H2S on bare Cu, changing the face", "Adsorption of H2S on the metals, nitrides and oxides that meet in selective deposition, changing the surface"], "definition": "The energy of the slab with one adsorbate, less those of the relaxed clean slab and the free adsorbate, so that a negative one means binding. It has no zero-point, thermal or spin–orbit term.", "slab": "The slab was cut from the bulk crystal, with 4 atomic layers. The lowest 2 are held at the bulk's places. Its cell has 64 Cu, and one adsorbate on one side, which is 1.14 per nm².", "structures": "A value beyond DFT is from single points on r²SCAN+rVV10's lattice and structures, and not at its own minimum. The structure with the adsorbate is the lowest found in which it stays whole, from poses that learned potentials proposed. Its S is bonded to 1 Cu of the surface.", "methods": {"RPA": "Exact exchange and the RPA's correlation on PBEsol's orbitals, with PAW, cutoffs of 570 eV for the orbitals and 200 eV for the response, and the DFT code's own corrections for that cutoff and for the mesh. It takes the whole slab, without spin, in a cell 22 Å high, with a shifted 2×2 mesh, and the free adsorbate in a box. The slab has Fermi–Dirac smearing of 0.1 eV.", "the functionals": "Plane-wave PAW DFT, with a dipole correction and Gaussian smearing of 0.2 eV, extrapolated to none. r²SCAN+rVV10 relaxed the slabs at a cutoff of 570 eV with a shifted 2×2 mesh, and their energies are single points with a shifted 4×4 mesh. rev-vdW-DF2, vdW-DF2 and RPBE each relaxed the lowest structure and its references again, with no search of its own (so a looser form may be lower in it) and with the slab scaled to its own lattice, at 510 eV (570 for vdW-DF2). The free adsorbate is in a box, at Γ with 0.01 eV of smearing. The DFT code's cutoffs are the middle of a smooth edge, and its single points have its search for lower electronic states. The slab's runs have no spin."}, "known_errors": {"beyond DFT": "Against 16 measured energies of NH₃ and small organic molecules on Cu, Ag, Au and Pt, RPA erred by 0.12 eV (18%) on average, and missed our marks for changes between like cases; r²SCAN+rVV10 erred by 0.22 eV (31%) in the same cases. In tests of convergence alone, a finer mesh or a higher response cutoff moved the RPA by 0.01 eV (1%) on average.", "the functionals": "Against 16 measured energies of NH₃ and small organic molecules on Cu, Ag, Au and Pt, r²SCAN+rVV10 failed our check. It missed them by 0.22 eV on average (31% of their mean), always binding too strongly, and changes between like cases by 0.22 eV (42%). The other methods' errors in the energies were 11% in rev-vdW-DF2, 34% in vdW-DF2 and 55% in RPBE (4 cases). Against the RPA on its own structures, on Cu, Ru, Mo and TiN, r²SCAN+rVV10 bound molecules more strongly by 0.42 eV on average (44%, in 38 cases), and atoms and radicals by 0.45 eV (12%, in 17). rev-vdW-DF2 did so by 21% and 13%. In 70 random cases, two searches that were at least as thorough as this one differed by over 0.05 eV in five (by up to 1.2 eV, or about 50%), and in a sixth only one of them found a minimum with the molecule whole. So a lower structure is missed in a few per cent or more. In 25 cases, 1.3 to 2 times the area moved the energy by 0.02 eV on average (1%), and 0.19 at most. On ten metallic faces two more held layers moved CO's and O's energies by 0.06 eV on average (2%), and by 0.13 at most."}, "adsorption_energy_eV": {"RPA": -0.31, "r²SCAN+rVV10": -0.58, "rev-vdW-DF2": -0.46, "vdW-DF2": -0.26, "RPBE": -0.03}, "agreement": "All the methods agree on the sign.", "structure": {"about": "In Å, from the slab's nearest atom, with z along the outward normal.", "cell_ang": [[10.07, 0.0, 0.0], [-5.035, 8.721, 0.0], [0.0, 0.0, 23.0]], "adsorbate": ["S -0.01 0.01 2.36", "H 1.23 -0.43 2.65", "H 0.32 1.29 2.64"], "nearest_atoms_of_the_slab": ["Cu 0.00 0.00 0.00", "Cu 1.26 2.20 -0.15", "Cu 2.54 -0.01 -0.15", "Cu 1.27 -2.20 -0.14", "Cu -1.27 2.20 -0.14", "Cu -2.55 0.00 -0.14", "Cu -1.27 -2.20 -0.14", "Cu -0.01 4.36 -0.12", "Cu 3.77 -2.18 -0.12", "Cu 3.77 2.18 -0.12"]}, "run_times": ["the RPA on PBEsol's orbitals, in the DFT code, 3 runs (3 to 67 atoms): 19 to 115 s each on one H200."]}